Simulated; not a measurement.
{"formula": "Mn4Rh5Zn", "space_group": "P4/mmm", "property": "electric field gradients and quadrupole couplings", "method": {"name": "r²SCAN", "program": "dft", "known_error": "In our tests on 74 crystals, none a known magnet or with a U, 83 quadrupole couplings lay typically 10% from the measured ones, but small ones can be far off, and in four salts with nearly degenerate d orbitals Fe's Mössbauer splittings were mostly 1.6 to 3 times too large."}, "notes": ["The gradients are those of the magnetic state, whose order, uneven filling of the orbitals or slight distortion can give a site a gradient or an asymmetry that the structure's symmetry forbids. An NQR line leaves out the hyperfine field of that order, which would split it.", "The remaining notes are on the crystal's structure and ground state.", "r²SCAN can give a metal moments that are too large, or that the real one lacks, and can choose the wrong order.", "r²SCAN's large moments on Mn made several metals' volumes over 5% too large in our tests."], "caution": "Some of these results are doubtful; see the notes after them.", "values": {"sites": null}, "structure": {"cell": {"a": 3.028, "c": 14.973}, "sites": [["Mn", "2g", 0, 0, 0.1009], ["Mn", "2g", 0, 0, 0.3022], ["Rh", "1c", 0.5, 0.5, 0], ["Rh", "2h", 0.5, 0.5, 0.2008], ["Rh", "2h", 0.5, 0.5, 0.4015], ["Zn", "1b", 0, 0, 0.5]], "relaxed_in": "r²SCAN", "starting_structure": "a calculated one from the Alexandria database"}, "ground_state": {"method": "r²SCAN", "program": "dft", "energy_above_hull_meV_per_atom": 3, "magnetic_order": "antiferromagnetic"}, "notes_on_the_results": {"notes": ["The gradients are for atoms at rest. Vzz is the tensor's principal value of largest size, in 10²¹ V/m², and η its asymmetry. C_Q is the size of eQVzz/h, for ⁵⁵Mn, which has spin 5/2 and Q = +330 mb (Stone, IAEA, INDC(NDS)-0833, 2021). A site's number counts its element's sites in the structure's order. None is given as a value, since a gradient at Mn didn't settle.", "The gradient at Mn1 didn't settle, since its Vzz of about 0.00 changes by 0.05 on a coarser mesh of k-points.", "At Mn2, Vzz = +0.20 along c and η = 0, so ⁵⁵Mn has C_Q = 1.61 MHz and its highest NQR line at 0.482 MHz. A coarser mesh of k-points changes it by 6%.", "By Löwdin's projections, Mn2's d orbitals hold 5.51 electrons, and dxy + dx²−y² − (dxz + dyz)/2 − dz² is 0.00, with z along the axis of Vzz. These counts move charge from anions to cations, so they compare only between sites with like neighbours, and to about 0.03 electron. A positive imbalance makes Vzz more positive, but uneven p orbitals, which aren't counted, often outweigh it.", "Vzz at other sites: Rh1 +0.19, Rh2 +0.84, Rh3 +0.75, Zn −0.81.", "At another element's site that isn't called unsure, a coarser mesh of k-points may change the gradient by up to a quarter, or by 0.04 × 10²¹ V/m² where it is small."]}, "run_times": {"this_property": ["r²SCAN single point with electric field gradients, 2 runs (20 atoms, spin-polarised): 64 s (324 k-points) and 2.1 min (900 k-points) on 16 vCPUs.", "r²SCAN single point (20 atoms, 324 k-points, spin-polarised): 91 s on 16 vCPUs (AMD EPYC).", "Together these used 74 vCPU-minutes."]}}